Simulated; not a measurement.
{"material": "amorphous SiO₂/largely crystalline HfO₂ with an oxide layer of 50% Lu and 50% Mg", "family": "dipole layers between amorphous silica and largely crystalline hafnia", "design": {"dopant": "Mg", "codopant": "Lu", "share": 50}, "added_cations_1e14_per_cm2": {"Lu": 3.63, "Mg": 3.63}, "method": "Learned potentials made this structure. NEP89 quenched the two films, and PET-MAD relaxed them, and then, with every mass set to 25 u, melted the middle of the stack at 5000 K, held it at 3200 K for 4.5 ps, cooled it to 1400 K in 9 ps and then to 100 K, and relaxed it. r²SCAN at 500 eV (PAW, Γ point, dipole correction) then relaxed it for up to 12 steps, towards 0.12 eV/Å. Atoms tagged 0 stayed where the potentials put them, and those tagged 2 moved as one body. The undoped stacks' and crystalline oxides' values were calculated beforehand in the DFT code, with the same PAW files. A threshold shift is the vacuum step of a blank, which is the same stack with a layer of HfO₂, less this stack's.", "check_against_measurements": "This method missed its check: for six elements, differences between mean shifts were 0.32 V off, where 0.25 was allowed and predicting no change gives 0.44. That supports a large change's direction, and not its size. The other quantities are unchecked. No measured shift was compared for Lu.", "limits": "There is no silicon channel, gate metal or fixed charge, and the layer was put at the interface by hand. The potentials have no explicit long-range electrostatics. PET-MAD's energies favour large dipoles more than r²SCAN's do, so it probably exaggerates differences between layers. The slab's free faces can set its gap. The melt's height is fixed by an assumed volume for each oxide, which the added thickness mostly repeats.", "note": "This is one small glass. Its step scatters from glass to glass by 0.6 to 1.2 V, depending on the layer, so only the mean of many is a prediction. A state's shares are as the DFT code divides it among the atoms, and another division would give other shares.", "zero_of_the_shifts": "The blank only adds HfO₂ to HfO₂, which should shift nothing, yet its vacuum step lies 0.26 ± 0.05 V from that of the stack with no layer, for an unknown cause. So the zero of these shifts is unsure by about that much, and those from the blank were mostly more negative than the measured ones.", "threshold_shift_of_all_cells_V": {"mean": -0.289, "standard_error": 0.077, "cells": 128, "mean_from_the_stack_with_no_layer": -0.025}, "r2SCAN": {"vacuum_step_hafnia_less_silica_eV": -0.76, "slab_gap_eV": 4.148, "highest_filled_state_shares": {"O": 0.94, "Si": 0.0, "Hf": 0.04, "Mg": 0.0, "Lu": 0.02}, "lowest_empty_state_shares": {"O": 0.42, "Si": 0.0, "Hf": 0.58, "Mg": 0.0, "Lu": 0.0}, "threshold_shift_V": -0.591, "largest_force_left_eV_per_angstrom": 0.058, "dopants": {"Lu": {"effective_coordination_number": 5.31, "oxygen_bond_angstrom": 2.222, "share_of_its_oxygens_on_Si": 0.33, "share_of_its_oxygens_on_Hf": 0.71}, "Mg": {"effective_coordination_number": 3.82, "oxygen_bond_angstrom": 1.984, "share_of_its_oxygens_on_Si": 0.56, "share_of_its_oxygens_on_Hf": 0.44}}, "Si_O_Si_bridges": 44, "oxygens_on_one_Si": 8, "O_O_bonds": 0}, "structure_from_the_learned_potentials": {"cell_angstrom": [10.5, 10.5, 28.0], "elements": "O O O O Si O O Si O Si O Si O O O O O Si Si O O Si Si Si O Si O O O Si O O O Si Si O O O Si O Si O O Si O Si O O Si O O O O O Si O O O O O O Si O Si Si O O O Si O O Si O O Hf O O O O O Hf O Hf Hf O O O Hf Hf O Hf Hf O O Hf Hf O O O O O O O O O Hf O O Hf Hf O O O O O O O Hf O O O Hf Hf Hf O Hf Hf O O O Hf O O O Hf O O O Hf O Hf O Hf O O O Mg Lu O O Lu Mg O O O O O O Mg Mg Lu Lu", "tags": "111010101100111010101010011111110101000001110000000000011001110011110001112212122212112122222111111122121221212212112121112111222212211221112122111111111111111111", "positions_angstrom": [[4.872, 8.111, 11.943], [7.634, 8.181, 9.442], [9.959, 1.811, 11.881], [5.884, 2.443, 5.296], [1.086, 1.602, 11.423], [0.564, 1.267, 5.21], [7.582, 2.929, 11.839], [8.22, 1.629, 8.096], [8.779, 5.878, 8.97], [4.207, 5.224, 10.12], [4.979, 0.571, 7.061], [3.121, 4.092, 7.478], [7.69, 8.026, 12.356], [0.619, 8.831, 9.791], [2.087, 8.003, 11.949], [8.508, 2.124, 5.056], [10.09, 8.984, 12.249], [9.2, 8.319, 5.673], [1.377, 7.784, 8.793], [8.0, 7.351, 5.067], [5.715, 1.196, 9.446], [5.835, 0.018, 8.314], [9.217, 7.559, 12.581], [1.862, 1.843, 8.573], [3.276, 1.653, 5.427], [4.388, 7.744, 8.835], [8.522, 2.023, 9.613], [3.24, 4.965, 8.846], [9.758, 6.584, 11.39], [3.525, 7.255, 12.313], [9.801, 4.151, 10.585], [0.776, 6.299, 9.228], [7.012, 6.582, 7.344], [9.948, 5.716, 10.05], [3.934, 6.487, 5.965], [2.902, 7.93, 9.394], [9.583, 1.3, 7.292], [5.411, 6.386, 5.271], [4.66, 1.943, 6.245], [0.157, 7.94, 5.024], [6.974, 6.236, 5.742], [1.466, 0.037, 11.633], [3.25, 1.885, 9.504], [8.956, 2.803, 10.95], [1.915, 0.639, 7.481], [9.534, 1.0, 5.689], [1.792, 3.168, 7.61], [2.84, 7.321, 5.106], [8.152, 7.243, 8.304], [7.395, 0.229, 7.908], [2.162, 9.77, 5.22], [4.149, 7.168, 7.407], [7.429, 4.682, 5.424], [3.195, 5.057, 6.19], [1.643, 8.293, 5.603], [4.985, 3.801, 10.274], [5.176, 6.547, 9.69], [9.048, 9.944, 5.422], [7.467, 2.858, 7.337], [9.559, 7.035, 14.032], [3.522, 5.803, 11.453], [6.509, 1.889, 12.56], [4.41, 3.12, 7.334], [1.981, 0.748, 5.836], [4.683, 2.183, 10.195], [0.824, 1.822, 9.798], [5.229, 9.123, 8.859], [2.126, 2.366, 12.332], [7.337, 3.072, 5.729], [9.196, 7.953, 7.276], [1.437, 8.235, 7.2], [0.99, 9.023, 11.372], [9.46, 5.588, 17.58], [5.969, 7.678, 17.369], [2.217, 0.559, 22.549], [0.464, 6.958, 22.973], [9.189, 3.049, 17.394], [2.22, 9.806, 20.964], [7.465, 2.848, 19.391], [5.718, 9.813, 20.961], [9.216, 0.56, 22.547], [5.717, 7.286, 21.162], [9.237, 1.721, 18.876], [5.717, 0.563, 22.545], [4.323, 10.109, 14.158], [7.544, 5.766, 19.132], [5.717, 2.036, 21.155], [7.563, 4.348, 17.704], [7.468, 8.4, 21.445], [7.468, 4.517, 22.918], [5.717, 5.812, 22.55], [0.469, 3.145, 21.447], [3.968, 4.517, 22.921], [2.013, 2.757, 17.398], [7.072, 9.362, 17.332], [0.56, 4.311, 17.282], [7.699, 0.426, 18.495], [6.451, 7.443, 14.759], [0.119, 0.554, 17.976], [0.782, 4.684, 15.476], [0.467, 4.515, 22.918], [9.218, 7.281, 21.152], [3.62, 7.895, 16.428], [7.47, 6.96, 22.972], [7.395, 8.259, 19.352], [7.468, 3.15, 21.444], [2.217, 7.278, 21.158], [0.488, 2.685, 19.406], [3.966, 8.398, 21.448], [9.107, 7.185, 18.75], [7.468, 9.768, 22.92], [0.466, 9.765, 22.915], [8.721, 8.195, 17.031], [2.217, 2.028, 21.157], [3.964, 2.222, 19.163], [3.94, 7.777, 19.333], [3.965, 6.958, 22.977], [5.722, 6.737, 19.089], [9.218, 2.031, 21.157], [1.042, 8.118, 16.425], [1.896, 5.856, 17.699], [2.217, 7.818, 18.181], [3.967, 3.149, 21.446], [3.803, 10.055, 16.173], [0.437, 7.981, 19.247], [2.027, 1.383, 18.812], [2.217, 5.809, 22.55], [5.717, 4.564, 20.963], [3.967, 1.708, 22.973], [3.969, 9.767, 22.922], [5.22, 6.412, 15.903], [7.466, 1.71, 22.97], [9.215, 9.809, 20.962], [6.151, 2.683, 17.298], [5.882, 1.454, 18.928], [9.218, 4.558, 20.96], [0.467, 1.707, 22.976], [5.21, 5.212, 17.916], [0.475, 10.021, 16.196], [5.231, 10.439, 17.792], [9.217, 5.811, 22.544], [7.271, 0.462, 12.711], [0.468, 8.395, 21.444], [2.22, 4.557, 20.965], [5.858, 2.386, 13.939], [5.003, 1.724, 11.756], [6.136, 1.575, 15.656], [3.573, 1.544, 13.759], [9.663, 10.433, 14.893], [2.071, 0.2, 15.267], [2.022, 6.403, 15.348], [6.496, 7.729, 10.862], [3.806, 5.001, 15.617], [6.666, 10.181, 15.582], [2.493, 10.065, 17.885], [7.073, 5.305, 16.054], [3.47, 6.929, 13.869], [4.142, 1.66, 15.878], [8.293, 6.808, 15.452], [9.223, 0.182, 13.07], [4.018, 3.518, 17.074], [6.144, 9.144, 13.608]]}, "structure_after_r2SCAN": {"cell_angstrom": [10.5, 10.5, 28.0], "elements": "O O O O Si O O Si O Si O Si O O O O O Si Si O O Si Si Si O Si O O O Si O O O Si Si O O O Si O Si O O Si O Si O O Si O O O O O Si O O O O O O Si O Si Si O O O Si O O Si O O Hf O O O O O Hf O Hf Hf O O O Hf Hf O Hf Hf O O Hf Hf O O O O O O O O O Hf O O Hf Hf O O O O O O O Hf O O O Hf Hf Hf O Hf Hf O O O Hf O O O Hf O O O Hf O Hf O Hf O O O Mg Lu O O Lu Mg O O O O O O Mg Mg Lu Lu", "tags": "111010101100111010101010011111110101000001110000000000011001110011110001112212122212112122222111111122121221212212112121112111222212211221112122111111111111111111", "positions_angstrom": [[4.806, 8.181, 11.86], [7.63, 8.185, 9.435], [9.858, 1.818, 11.822], [5.884, 2.443, 5.296], [0.98, 1.656, 11.367], [0.564, 1.267, 5.21], [7.491, 3.029, 11.778], [8.22, 1.629, 8.096], [8.776, 5.881, 8.962], [4.191, 5.249, 10.106], [4.979, 0.571, 7.061], [3.121, 4.092, 7.478], [7.65, 8.194, 12.342], [0.634, 8.905, 9.78], [2.035, 8.035, 11.942], [8.508, 2.124, 5.056], [10.071, 9.046, 12.228], [9.2, 8.319, 5.673], [1.37, 7.819, 8.805], [8.0, 7.351, 5.067], [5.697, 1.206, 9.436], [5.835, 0.018, 8.314], [9.153, 7.657, 12.566], [1.862, 1.843, 8.573], [3.276, 1.653, 5.427], [4.384, 7.75, 8.833], [8.486, 2.062, 9.6], [3.214, 4.981, 8.839], [9.665, 6.634, 11.398], [3.494, 7.313, 12.276], [9.772, 4.187, 10.602], [0.751, 6.356, 9.274], [7.012, 6.582, 7.344], [9.917, 5.754, 10.076], [3.934, 6.487, 5.965], [2.9, 7.944, 9.39], [9.583, 1.3, 7.292], [5.411, 6.386, 5.271], [4.66, 1.943, 6.245], [0.157, 7.94, 5.024], [6.974, 6.236, 5.742], [1.461, 0.116, 11.639], [3.224, 1.897, 9.499], [8.88, 2.862, 10.934], [1.915, 0.639, 7.481], [9.534, 1.0, 5.689], [1.792, 3.168, 7.61], [2.84, 7.321, 5.106], [8.152, 7.243, 8.304], [7.395, 0.229, 7.908], [2.162, 9.77, 5.22], [4.149, 7.168, 7.407], [7.429, 4.682, 5.424], [3.195, 5.057, 6.19], [1.643, 8.293, 5.603], [4.976, 3.828, 10.229], [5.175, 6.552, 9.676], [9.048, 9.944, 5.422], [7.467, 2.858, 7.337], [9.448, 7.119, 14.027], [3.508, 5.845, 11.439], [6.403, 2.002, 12.507], [4.41, 3.12, 7.334], [1.981, 0.748, 5.836], [4.661, 2.212, 10.155], [0.767, 1.807, 9.74], [5.231, 9.125, 8.851], [1.971, 2.535, 12.212], [7.337, 3.072, 5.729], [9.196, 7.953, 7.276], [1.437, 8.235, 7.2], [0.974, 9.096, 11.369], [9.054, 5.745, 17.445], [5.559, 7.853, 17.174], [1.795, 0.815, 22.362], [0.043, 7.214, 22.787], [8.766, 3.22, 17.204], [1.799, 10.062, 20.778], [7.059, 3.062, 19.225], [5.296, 10.069, 20.775], [8.794, 0.816, 22.36], [5.296, 7.542, 20.976], [8.828, 1.929, 18.711], [5.295, 0.819, 22.359], [4.083, 10.15, 14.057], [7.11, 5.976, 18.958], [5.295, 2.292, 20.969], [7.145, 4.539, 17.546], [7.047, 8.656, 21.258], [7.046, 4.773, 22.732], [5.295, 6.068, 22.363], [0.047, 3.401, 21.26], [3.547, 4.773, 22.735], [1.624, 2.923, 17.208], [6.715, 9.516, 17.223], [0.148, 4.455, 17.12], [7.299, 0.63, 18.349], [6.194, 7.584, 14.61], [-0.266, 0.774, 17.836], [0.391, 4.832, 15.318], [0.046, 4.771, 22.732], [8.796, 7.537, 20.966], [3.206, 8.057, 16.285], [7.049, 7.216, 22.785], [6.987, 8.472, 19.178], [7.046, 3.406, 21.258], [1.796, 7.534, 20.972], [0.074, 2.947, 19.21], [3.544, 8.654, 21.262], [8.698, 7.346, 18.615], [7.046, 10.024, 22.733], [0.044, 10.021, 22.729], [8.33, 8.328, 16.898], [1.796, 2.284, 20.971], [3.555, 2.406, 18.991], [3.523, 7.999, 19.156], [3.544, 7.214, 22.79], [5.281, 6.923, 18.898], [8.797, 2.287, 20.971], [0.665, 8.316, 16.261], [1.447, 6.042, 17.515], [1.797, 7.972, 18.02], [3.545, 3.405, 21.26], [3.465, 10.181, 16.057], [0.022, 8.19, 19.077], [1.613, 1.594, 18.658], [1.795, 6.065, 22.364], [5.295, 4.82, 20.777], [3.545, 1.964, 22.786], [3.547, 10.023, 22.736], [4.82, 6.608, 15.668], [7.045, 1.966, 22.784], [8.793, 10.065, 20.775], [5.753, 2.861, 17.168], [5.481, 1.634, 18.788], [8.797, 4.814, 20.774], [0.046, 1.963, 22.79], [4.785, 5.382, 17.762], [0.193, 10.234, 16.067], [4.855, 10.606, 17.641], [8.795, 6.067, 22.358], [7.129, 0.559, 12.582], [0.047, 8.651, 21.258], [1.798, 4.813, 20.779], [5.777, 2.531, 13.865], [4.898, 1.779, 11.718], [5.868, 1.727, 15.574], [3.324, 1.569, 13.627], [9.368, 10.576, 14.773], [1.784, 0.349, 15.056], [1.617, 6.553, 15.18], [6.479, 7.777, 10.862], [3.373, 5.164, 15.491], [6.41, 10.354, 15.468], [2.087, 10.285, 17.688], [6.664, 5.449, 15.885], [3.43, 7.024, 13.845], [3.853, 1.8, 15.69], [7.996, 6.928, 15.345], [9.041, 0.227, 12.936], [3.642, 3.66, 16.882], [5.98, 9.326, 13.538]]}, "run_times": ["melt and quench of 2 cells with the learned potential PET-MAD, 64 runs (162 atoms): 2,270 to 4,951 s each on 4 vCPUs (AMD EPYC, Intel Xeon).", "r²SCAN relaxation, 128 runs (162 atoms): 87 to 965 s each on 16 vCPUs (AMD EPYC, Intel Xeon).", "HSE06 single point, 4 runs (162 atoms): 624 to 1,263 s each on 16 vCPUs (AMD EPYC, Intel Xeon)."]}